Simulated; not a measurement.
{"material": "A free film of polar orthorhombic (Pca2₁) ZrO2 with (110) faces, 8 layers of cations thick, at its crystal's own lattice, with 4 × (H2O taken up) on each face of the cell", "series": ["A free film of polar orthorhombic (Pca2₁) ZrO2 with (110) faces, 8 layers of cations thick, at its crystal's own lattice, with both faces ended alike. What changes is the ending.", "A free film of a compound in the phase polar orthorhombic (Pca2₁) with (110) faces, 8 layers of cations thick, at its crystal's own lattice, with 4 × (H2O taken up) on each face of the cell. What changes is the compound.", "A free film of ZrO2 with faces that come from the fluorite cube's {110}, 8 layers of cations thick, at its crystal's own lattice, with 4 × (H2O taken up) on each face of the cell. What changes is the phase and its face.", "A free film of polar orthorhombic (Pca2₁) ZrO2 with (110) faces, 8 layers of cations thick, at its crystal's own lattice, with n × (H2O taken up) on each face of the cell. What changes is the number n."], "method": "Plane-wave PAW DFT in VASP 6.6.1, with static nuclei and a 600 eV cutoff, on a neutral periodic film of Zr16O40H16 with 14 Å of vacuum and a dipole correction. It was cut from the crystal's r²SCAN+rVV10 structure (indexed on a cell of 5.273, 5.062 and 5.085 Å at 90.0°, 90.0° and 90.0°), with a face of 5.085 × 7.310 Å at 90.0°. Energies are on a 2×1 k-mesh that is shifted off Γ. Levels are on a 2×2 one with Γ, which can miss a band's edge, and so are HSE06's energies, as differences from r²SCAN+rVV10's. One-shot HSE06 is HSE06's energy and levels on r²SCAN+rVV10's orbitals, without self-consistency. There is no vibrational energy, substrate or electrode. The learned potential PET-MAD, with an electrostatic term of ours, relaxed 853 arrangements of a face on 1 cut of the crystal, with the inside held, and then 48 whole films. With its steps, r²SCAN+rVV10 relaxed 6 structures, and this is the lowest that keeps the phase. The others ended +0.08, +0.16, +0.64, +0.67 and +0.70 eV from it. No larger cell was searched, and no other phase unless the film fell into it. Every atom was free, with no symmetry. The other functionals' values are single points on that structure and on its crystal's. By our own marks, a film keeps its phase if at most a twentieth of its middle layers' bonds break, as few are new, and as vectors they lie within 0.35 Å of the crystal's on average. A bond that moves by over 1.2 Å counts as broken.", "known_errors": ["r²SCAN+rVV10's adsorption energies of water, with no vibrations, against 10 heats measured on oxides' powders: 39% off on average (our mark is 25%), and 10 are too large in size; the changes between them are 59% off (mark 50%), and 26 of 33 go the right way. This missed our marks.", "r²SCAN+rVV10's adsorption energies of water and ammonia, with no vibrations, against 6 from thermal desorption off single faces of TiO2 and MgO: 24% off on average (our mark is 25%), and 5 are too large in size; the changes between them are 40% off (mark 50%), and 6 of 6 go the right way. This met our marks.", "r²SCAN+rVV10's surface energies with water, against 7 measured on powders: 62% off on average (our mark is 25%), and 0 are too large in size; the changes between them are 92% off (mark 50%), and 13 of 17 go the right way. This missed our marks.", "The crystals' ionisation energies in HSE06, one-shot or self-consistent, against 9 from photoemission on oxides and GaN: 7% off on average (our mark is 10%), and 3 are too large in size; the changes between them are 71% off (mark 50%), and 24 of 27 go the right way. This missed our marks.", "A search with twice the effort, from another seed, found a lower form, by over 0.02 J/m², in 3 of 34 films with an ending or moved ions that keep their phase. The largest gain was 0.09 J/m², or 8% of their mean surface energy.", "The records give the forms so found, but a film with no such start may have missed as much.", "With hydrogen on the faces, the levels depend on which of several nearly tied arrangements is lowest. In 33 of our first 94 watered films with several forms, those within 0.1 eV of each other differed by over 0.5 eV in the vacuum's step, and by up to 1.9 eV, or 30% of an ionisation energy.", "In PBEsol, Quantum ESPRESSO's energies for each area differ from VASP's by 1.1% on average, in 82 of our bare films.", "On average over the 319 of our bare ZrO2 films that had both, one-shot HSE06 differs from self-consistent HSE06 by 0.2% in the energy for each area, +0.05 eV (+0.6%) in the ionisation energy and +0.12 eV (+2.4%) in the gap."], "doubts": ["Some of these results are doubtful; see the notes after them."], "thickness_at_the_crystal's_density_nm": 1.46, "r²SCAN+rVV10_phase": "Of the 78 bonds that its middle has as cut, it has broken 0, and it has made 0 new. As vectors they lie 0.05 Å from the crystal's. The coordination there is 6.7. So it keeps its phase.", "energies": {"about": "The film's energy over that of its crystal and the gases, for the area of its two faces, so it's their mean. The cell takes up 8 H2O, as free molecules at 0 K.", "surface_energy_J_per_m2": {"r²SCAN+rVV10": -0.67, "r²SCAN": -0.658, "PBEsol": -0.712, "LDA": -1.146, "one-shot HSE06": -0.484}, "the_compound's_usual_phase": "monoclinic (P2₁/c)", "the_film's_energy_over_that_phase's_crystal_and_the_gases_meV_per_cation": {"r²SCAN+rVV10": -159.6, "r²SCAN": -140.9, "PBEsol": -154.1, "LDA": -292.3, "one-shot HSE06": -78.0}, "its_own_crystal's_part_of_that_meV_per_cation": {"r²SCAN+rVV10": 34.8, "r²SCAN": 50.0, "PBEsol": 52.3, "LDA": 40.1, "one-shot HSE06": 62.4}, "coverage": "10.76 × (H2O taken up) per nm²", "energy_of_the_change_from_the_bare_film_eV": {"for": "each (H2O taken up)", "r²SCAN+rVV10": -1.482, "r²SCAN": -1.341, "PBEsol": -1.298, "LDA": -1.664, "one-shot HSE06": -1.169, "methods_agree_on_the_sign": "yes"}}, "r²SCAN+rVV10_stress": {"about": "The film's stress beyond its crystal's, as the mean of its two faces. It's positive where a face would shrink, and x is along the cell's first axis.", "surface_stress_N_per_m": {"xx": -0.39, "yy": -0.14, "xy": 0.0}}, "r²SCAN+rVV10_polarisation": {"cations'_mean_shift_against_the_anions_along_x_y_and_the_normal_A": {"in_the_crystal": [-0.289, 0.0, 0.0], "in_the_film's_middle": [-0.276, -0.001, 0.0]}, "about_that_shift": "The film's is the crystal's, plus the mean change in each middle cation's offset from the centre of the 8 anions that are its nearest in the unstrained crystal.", "that_shift_in_the_middle_along_the_crystal's_as_percent_of_it": 96}, "levels_eV": {"the_top's_vacuum_over_the_bottom's": {"r²SCAN+rVV10": 0.0, "r²SCAN": 0.0, "PBEsol": 0.0, "LDA": 0.0}, "about_the_edges": "Against the vacuum beside each face. The film's own edges are its last filled and first empty levels, wherever in the film they lie. The crystal's edges are those of the bulk, placed by the mean potential at the middle layers' cations, so they leave out surface states and confinement.", "the_film's_own_edges": {"r²SCAN+rVV10": {"top": {"ionisation_energy": 6.85, "electron_affinity": 2.32}, "bottom": {"ionisation_energy": 6.86, "electron_affinity": 2.33}, "gap": 4.53}, "one-shot HSE06": {"top": {"ionisation_energy": 7.6, "electron_affinity": 1.85}, "bottom": {"ionisation_energy": 7.61, "electron_affinity": 1.86}, "gap": 5.75}}, "the_crystal's_edges": {"r²SCAN+rVV10": {"top": {"ionisation_energy": 6.8, "electron_affinity": 2.42}, "bottom": {"ionisation_energy": 6.81, "electron_affinity": 2.43}, "gap": 4.38}, "one-shot HSE06": {"top": {"ionisation_energy": 7.55, "electron_affinity": 1.94}, "bottom": {"ionisation_energy": 7.56, "electron_affinity": 1.95}, "gap": 5.61}}, "change_in_the_crystal's_ionisation_energy_from_the_bare_film_as_the_faces'_mean": {"r²SCAN+rVV10": 0.7, "one-shot HSE06": 0.7, "methods_agree_on_the_sign": "yes"}}, "r²SCAN+rVV10_structure": {"about": "Coordinations are Hoppe's effective ones, with their weighted bond lengths. An anion's charge is Bader's, with its hydrogens'. A face's anions are those down to 1.2 Å under its outer layer of cations.", "space_group_within_0.05_A": "P2_1", "its_cut_leaves_two_like_faces": true, "the_crystal": {"coordination": 6.8, "bond_A": 2.148, "bader_charge_e": 2.68, "anions": ["4 O on 3 cations at 2.12 Å, -1.33 e", "4 O on 4 cations at 2.19 Å, -1.35 e"]}, "layers_of_cations_from_the_top": {"coordination": [6.7, 6.5, 6.7, 6.7, 6.7, 6.7, 6.5, 6.7], "bond_A": [2.144, 2.136, 2.147, 2.145, 2.145, 2.147, 2.136, 2.144], "bader_charge_e": [2.7, 2.68, 2.68, 2.68, 2.68, 2.68, 2.68, 2.7]}, "spacings_between_them_A": [1.621, 2.03, 1.624, 2.038, 1.624, 2.03, 1.621], "their_changes_from_the_crystal's_percent": [1.3, -1.0, 1.5, -0.6, 1.5, -1.0, 1.3], "each_face's_anions_and_any_foreign_ones_inside": {"top": ["3 O on 3 cations at 2.10 Å, -1.31 e", "2 OH on 1 cation at 2.12 Å, -0.69 e", "1 OH on 2 cations at 2.20 Å, -0.71 e", "1 OH on 3 cations at 2.28 Å, -0.70 e", "1 OH2 on 0 cations, -0.00 e", "1 OH2 on 1 cation at 2.26 Å, -0.01 e"], "bottom": ["3 O on 3 cations at 2.10 Å, -1.31 e", "2 OH on 1 cation at 2.12 Å, -0.69 e", "1 OH on 2 cations at 2.20 Å, -0.71 e", "1 OH on 3 cations at 2.28 Å, -0.70 e", "1 OH2 on 0 cations, -0.00 e", "1 OH2 on 1 cation at 2.26 Å, -0.01 e"]}, "cell_A": [[5.085, 0.0, 0.0], [0.0, 7.31, 0.0], [0.0, 0.0, 31.8]], "fractional_positions": {"O": "0.1950 0.4549 0.7806; 0.6877 0.2133 0.7583; 0.5165 0.8518 0.7562; 0.0199 0.8117 0.7528; 0.4854 0.5195 0.7105; 0.1294 0.1468 0.7074; 0.9692 0.5083 0.6956; 0.6245 0.0072 0.6798; 0.1091 0.8078 0.6666; 0.5010 0.3050 0.6414; 0.5972 0.6849 0.6394; 0.0037 0.2692 0.6370; 0.5019 0.0065 0.5926; 0.0982 0.6036 0.5921; 0.0016 0.9811 0.5877; 0.6030 0.4852 0.5654; 0.1053 0.2800 0.5497; 0.4972 0.7800 0.5271; 0.6060 0.1595 0.5233; 0.9968 0.7576 0.5222; 0.4969 0.4855 0.4778; 0.1062 0.0836 0.4767; 0.9972 0.4631 0.4729; 0.6056 0.9631 0.4503; 0.1026 0.7579 0.4345; 0.5018 0.2621 0.4123; 0.5979 0.6397 0.4079; 0.0019 0.2366 0.4074; 0.5041 0.9743 0.3631; 0.0970 0.5581 0.3606; 0.0013 0.9382 0.3585; 0.6093 0.4355 0.3333; 0.1247 0.2361 0.3201; 0.4693 0.7351 0.3045; 0.6296 0.0965 0.2926; 0.9855 0.7239 0.2895; 0.5197 0.4318 0.2472; 0.0163 0.3916 0.2439; 0.1876 0.0299 0.2417; 0.6943 0.7885 0.2194", "H": "0.9282 0.8537 0.7774; 0.1113 0.5738 0.7765; 0.0564 0.3671 0.7746; 0.5606 0.2837 0.7741; 0.5550 0.9843 0.7593; 0.3176 0.8358 0.7557; 0.3697 0.4992 0.7351; 0.1257 0.0523 0.7288; 0.6259 0.1911 0.2712; 0.8696 0.7442 0.2649; 0.8173 0.4076 0.2444; 0.0547 0.2591 0.2407; 0.0603 0.9596 0.2259; 0.5556 0.8762 0.2253; 0.6109 0.6695 0.2236; 0.4279 0.3897 0.2225", "Zr": "0.7567 0.7556 0.7005; 0.7476 0.2745 0.6954; 0.2425 0.5307 0.6489; 0.2584 0.0443 0.6451; 0.7507 0.2391 0.5849; 0.7443 0.7543 0.5814; 0.2466 0.0098 0.5339; 0.2468 0.5257 0.5302; 0.7468 0.7172 0.4699; 0.7466 0.2332 0.4661; 0.2443 0.4888 0.4186; 0.2509 0.0039 0.4151; 0.7587 0.1992 0.3549; 0.7426 0.7127 0.3512; 0.2477 0.9689 0.3046; 0.2567 0.4878 0.2995"}}, "notes_on_the_results": {"doubts": ["Some of its molecules are on no cation, and can turn at little cost, so its levels and the vacuum's step are those of just one of many nearly tied arrangements."]}, "run_times": ["a crystal's r²SCAN+rVV10 relaxation in VASP, with steps from PET-MAD, 2 runs (12 atoms): 274 to 1,361 s each on 16 vCPUs (AMD EPYC).", "a search of the faces with the learned potential PET-MAD, 5 runs (48 to 72 atoms): 100 to 714 s each on 16 vCPUs (AMD EPYC, Intel Xeon).", "a film's r²SCAN+rVV10 relaxation in VASP, with steps from PET-MAD, 7 runs (48 to 72 atoms): 347 to 1,434 s each on 16 vCPUs (AMD EPYC).", "relaxations with the learned potential PET-MAD, 4 runs (48 to 72 atoms): 34 to 105 s each on 8 vCPUs (AMD EPYC, Intel Xeon).", "a film's single points in VASP, in r²SCAN+rVV10, r²SCAN, PBEsol and the LDA, with Bader's charges by critic2, 2 runs (48 to 72 atoms): 791 to 975 s each on 16 vCPUs (AMD EPYC).", "a film's one-shot HSE06 single point in VASP, after one in r²SCAN+rVV10, 2 runs (48 to 72 atoms): 756 to 1,238 s each on 16 vCPUs (AMD EPYC).", "a crystal's single points in VASP, in r²SCAN+rVV10, r²SCAN, PBEsol and the LDA, with Bader's charges by critic2 (12 atoms): 159 s on 8 vCPUs (AMD EPYC).", "a crystal's one-shot HSE06 single point in VASP, after one in r²SCAN+rVV10, 3 runs (12 atoms): 171 to 278 s each on 8 vCPUs (AMD EPYC).", "a crystal's single points in VASP, in r²SCAN+rVV10, r²SCAN, PBEsol and the LDA, with Bader's charges by critic2, 2 runs (12 atoms): 179 to 240 s each on 16 vCPUs (AMD EPYC).", "a film's HSE06 single point in VASP, after one in r²SCAN+rVV10 (48 atoms): 3,651 s on 32 vCPUs (AMD EPYC).", "a crystal's HSE06 single point in VASP, after one in r²SCAN+rVV10 (12 atoms): 888 s on 32 vCPUs (AMD EPYC).", "a molecule's r²SCAN+rVV10 relaxation in VASP, and its single points in the other functionals (3 atoms): 457 s on 16 vCPUs (AMD EPYC)."]}